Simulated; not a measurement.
{"material": "amorphous P₀.₆Sc₀.₄O₂.₁ on GaN", "family": "amorphous insulators on GaN and silicon carbide", "design": {"channel": "GaN", "host": "P", "guest": "Sc", "share": 0.4, "nitrogen": 0}, "what": "one periodic stack of amorphous P₀.₆Sc₀.₄O₂.₁ and GaN(0001), with two interfaces", "formula": "Ga120Sc15H18N120O89P23", "method": "Quenched from the melt with the learned potential PET-MAD, and partly relaxed in r²SCAN with the channel's inner planes held. The barriers use this stack's line-up, HSE06 edges for the channel, and dielectric-dependent PBE0 edges for the vibrating glass. The channel is two mirrored halves, whose backs are capped with hydrogen and face each other across a gap.", "check_against_measurements": {"summary": "Barriers for holes were compared with 18 photoemission values from three groups, mostly of simple oxides on GaN. A change of insulator within one group's values was 0.63 eV off, against 1.03 eV for predicting no change, but among the metal oxides alone it was hardly better than predicting no change. Barriers for electrons failed the same check (1.6 eV off, no better than no change), and oxynitrides, the interface's own dipole and the other properties are unchecked.", "properties": {"barrier for holes": {"bar": "missed, with an error in a change of 0.63 eV, where 0.5 was allowed and predicting no change gives 1.03", "least_change_taken_as_resolved": "0.65 eV"}}, "failed": {"barrier for electrons": "an error in a change of 1.63 eV, against a bar of 0.50 and 1.60 for predicting no change"}}, "known_limit": "Against 12 measured cases on GaN and SiC, ten of this method's conduction edges were within about 0.8 eV, as often high as low. MgO's was about 3 eV too low, and that of an oxide of Al and Ti 1.5 eV too high. So a change in the barrier for electrons between insulators was no better than predicting none.", "caveats": ["By our own rule, a cell is partly crystallised if its cations' strongest Bragg peak is over half a perfect crystal's. Glassy ones have 0.15 to 0.4 of it, and some lie between.", "The hybrid's gaps of these glasses can miss those of real films by about 2 eV either way. Silica's is 9.9 eV against a measured 8.9 (Afanas'ev and Stesmans, 2000), and MgO's barriers on GaN are 2.3 eV for holes and 0.1 for electrons, against a measured 1.2 and 2.8 (Supardan and colleagues, 2019)."], "quench_ps": 14.1, "partly_crystallised": false, "strongest_bragg_peak_of_the_cations": 0.388, "barriers_ev": {"electrons": 3.247, "holes": 2.23}, "r2scan_gap_at_one_k_point_ev": 2.135, "largest_force_left_ev_angstrom": 0.089, "structure_from_learned_potential": {"lattice_angstrom": [[9.567, 5.524, 0.0], [-9.567, 5.524, 0.0], [0.0, 0.0, 47.697]], "sites_fractional": [["Ga", 0.0004, 0.5009, 0.5848], ["Ga", 0.1874, 0.8402, 0.5925], ["Ga", 0.9994, 0.9985, 0.5923], ["Ga", 0.1506, 0.316, 0.5919], ["Ga", 0.3336, 0.6569, 0.5887], ["Ga", 0.3425, 0.1684, 0.587], ["Ga", 0.4992, 0.4967, 0.5859], ["Ga", 0.668, 0.8279, 0.5869], ["Ga", 0.5148, 0.0057, 0.5866], ["Ga", 0.6679, 0.3345, 0.5869], ["Ga", 0.8395, 0.6687, 0.5862], ["Ga", 0.84, 0.1598, 0.5908], ["N", 0.1732, 0.669, 0.5763], ["N", 0.3438, 0.0004, 0.5741], ["N", 0.169, 0.1608, 0.5764], ["N", 0.3276, 0.4913, 0.5748], ["N", 0.4989, 0.8283, 0.5761], ["N", 0.5057, 0.3368, 0.5731], ["N", 0.6696, 0.6642, 0.5745], ["N", 0.8337, 0.9919, 0.5746], ["N", 0.6765, 0.1735, 0.5743], ["N", 0.8337, 0.5015, 0.5729], ["N", 0.0126, 0.8351, 0.5773], ["N", 0.9999, 0.3353, 0.5743], ["Ga", 0.1682, 0.6684, 0.5344], ["Ga", 0.3339, 0.9994, 0.5338], ["Ga", 0.1663, 0.1661, 0.535], ["Ga", 0.331, 0.4979, 0.5342], ["Ga", 0.4994, 0.8323, 0.534], ["Ga", 0.5008, 0.3336, 0.5329], ["Ga", 0.6671, 0.6664, 0.5334], ["Ga", 0.8344, 0.9998, 0.5342], ["Ga", 0.6689, 0.1681, 0.5337], ["Ga", 0.8329, 0.5, 0.5328], ["Ga", 0.0034, 0.8353, 0.5353], ["Ga", 0.0003, 0.3328, 0.5339], ["N", 0.0, 0.5, 0.5204], ["N", 0.1667, 0.8333, 0.5204], ["N", 0.0, 0.0, 0.5204], ["N", 0.1667, 0.3333, 0.5204], ["N", 0.3333, 0.6667, 0.5204], ["N", 0.3333, 0.1667, 0.5204], ["N", 0.5, 0.5, 0.5204], ["N", 0.6667, 0.8333, 0.5204], ["N", 0.5, 0.0, 0.5204], ["N", 0.6667, 0.3333, 0.5204], ["N", 0.8333, 0.6667, 0.5204], ["N", 0.8333, 0.1667, 0.5204], ["Ga", 0.0, 0.5, 0.4793], ["Ga", 0.1667, 0.8333, 0.4793], ["Ga", 0.0, 0.0, 0.4793], ["Ga", 0.1667, 0.3333, 0.4793], ["Ga", 0.3333, 0.6667, 0.4793], ["Ga", 0.3333, 0.1667, 0.4793], ["Ga", 0.5, 0.5, 0.4793], ["Ga", 0.6667, 0.8333, 0.4793], ["Ga", 0.5, 0.0, 0.4793], ["Ga", 0.6667, 0.3333, 0.4793], ["Ga", 0.8333, 0.6667, 0.4793], ["Ga", 0.8333, 0.1667, 0.4793], ["N", 0.1667, 0.6667, 0.4659], ["N", 0.3333, 1.0, 0.4659], ["N", 0.1667, 0.1667, 0.4659], ["N", 0.3333, 0.5, 0.4659], ["N", 0.5, 0.8333, 0.4659], ["N", 0.5, 0.3333, 0.4659], ["N", 0.6667, 0.6667, 0.4659], ["N", 0.8333, 1.0, 0.4659], ["N", 0.6667, 0.1667, 0.4659], ["N", 0.8333, 0.5, 0.4659], ["N", 0.0, 0.8333, 0.4659], ["N", 1.0, 0.3333, 0.4659], ["Ga", 0.1667, 0.6667, 0.4249], ["Ga", 0.3333, 1.0, 0.4249], ["Ga", 0.1667, 0.1667, 0.4249], ["Ga", 0.3333, 0.5, 0.4249], ["Ga", 0.5, 0.8333, 0.4249], ["Ga", 0.5, 0.3333, 0.4249], ["Ga", 0.6667, 0.6667, 0.4249], ["Ga", 0.8333, 1.0, 0.4249], ["Ga", 0.6667, 0.1667, 0.4249], ["Ga", 0.8333, 0.5, 0.4249], ["Ga", 0.0, 0.8333, 0.4249], ["Ga", 1.0, 0.3333, 0.4249], ["N", 0.0, 0.5, 0.4115], ["N", 0.1667, 0.8333, 0.4115], ["N", 0.0, 0.0, 0.4115], ["N", 0.1667, 0.3333, 0.4115], ["N", 0.3333, 0.6667, 0.4115], ["N", 0.3333, 0.1667, 0.4115], ["N", 0.5, 0.5, 0.4115], ["N", 0.6667, 0.8333, 0.4115], ["N", 0.5, 0.0, 0.4115], ["N", 0.6667, 0.3333, 0.4115], ["N", 0.8333, 0.6667, 0.4115], ["N", 0.8333, 0.1667, 0.4115], ["Ga", 0.0, 0.5, 0.3704], ["Ga", 0.1667, 0.8333, 0.3704], ["Ga", 0.0, 0.0, 0.3704], ["Ga", 0.1667, 0.3333, 0.3704], ["Ga", 0.3333, 0.6667, 0.3704], ["Ga", 0.3333, 0.1667, 0.3704], ["Ga", 0.5, 0.5, 0.3704], ["Ga", 0.6667, 0.8333, 0.3704], ["Ga", 0.5, 0.0, 0.3704], ["Ga", 0.6667, 0.3333, 0.3704], ["Ga", 0.8333, 0.6667, 0.3704], ["Ga", 0.8333, 0.1667, 0.3704], ["N", 0.1667, 0.6667, 0.357], ["N", 0.3333, 1.0, 0.357], ["N", 0.1667, 0.1667, 0.357], ["N", 0.3333, 0.5, 0.357], ["N", 0.5, 0.8333, 0.357], ["N", 0.5, 0.3333, 0.357], ["N", 0.6667, 0.6667, 0.357], ["N", 0.8333, 1.0, 0.357], ["N", 0.6667, 0.1667, 0.357], ["N", 0.8333, 0.5, 0.357], ["N", 0.0, 0.8333, 0.357], ["N", 1.0, 0.3333, 0.357], ["H", 0.3333, 1.0, 0.3356], ["H", 0.1667, 0.1667, 0.3356], ["H", 0.3333, 0.5, 0.3356], ["H", 0.5, 0.8333, 0.3356], ["H", 0.6667, 0.6667, 0.3356], ["H", 0.6667, 0.1667, 0.3356], ["H", 0.8333, 0.5, 0.3356], ["H", 0.0, 0.8333, 0.3356], ["H", 1.0, 0.3333, 0.3356], ["Ga", 0.0025, 0.4981, 0.0018], ["Ga", 0.1697, 0.8323, 0.9999], ["Ga", 0.0034, 0.9972, 0.0013], ["Ga", 0.17, 0.331, 0.0013], ["Ga", 0.3366, 0.6607, 0.0004], ["Ga", 0.3474, 0.1663, 0.9983], ["Ga", 0.4986, 0.4955, 0.0011], ["Ga", 0.6701, 0.8305, 0.0012], ["Ga", 0.4938, 0.99, 0.9982], ["Ga", 0.6718, 0.3336, 0.0012], ["Ga", 0.8363, 0.6605, 0.0008], ["Ga", 0.8334, 0.1606, 0.9996], ["N", 0.1716, 0.666, 0.0131], ["N", 0.3356, 0.9988, 0.0139], ["N", 0.1753, 0.1636, 0.0117], ["N", 0.334, 0.4959, 0.0157], ["N", 0.5029, 0.8292, 0.0132], ["N", 0.5048, 0.3329, 0.0139], ["N", 0.6687, 0.6626, 0.0128], ["N", 0.8366, 0.9982, 0.0147], ["N", 0.6645, 0.159, 0.0114], ["N", 0.8371, 0.4977, 0.016], ["N", 0.0017, 0.8302, 0.0132], ["N", 0.9994, 0.3271, 0.013], ["Ga", 0.1677, 0.667, 0.0542], ["Ga", 0.3341, 0.0004, 0.0542], ["Ga", 0.1688, 0.1664, 0.0538], ["Ga", 0.3336, 0.5, 0.0553], ["Ga", 0.5002, 0.8331, 0.0541], ["Ga", 0.5004, 0.3331, 0.0545], ["Ga", 0.6669, 0.6659, 0.0542], ["Ga", 0.8337, 0.0001, 0.0549], ["Ga", 0.6659, 0.165, 0.0535], ["Ga", 0.8336, 0.4998, 0.0555], ["Ga", 0.0004, 0.8326, 0.0543], ["Ga", 0.9996, 0.3323, 0.0543], ["N", 0.0, 0.5, 0.0679], ["N", 0.1667, 0.8333, 0.0679], ["N", 0.0, 0.0, 0.0679], ["N", 0.1667, 0.3333, 0.0679], ["N", 0.3333, 0.6667, 0.0679], ["N", 0.3333, 0.1667, 0.0679], ["N", 0.5, 0.5, 0.0679], ["N", 0.6667, 0.8333, 0.0679], ["N", 0.5, 0.0, 0.0679], ["N", 0.6667, 0.3333, 0.0679], ["N", 0.8333, 0.6667, 0.0679], ["N", 0.8333, 0.1667, 0.0679], ["Ga", 0.0, 0.5, 0.1089], ["Ga", 0.1667, 0.8333, 0.1089], ["Ga", 0.0, 0.0, 0.1089], ["Ga", 0.1667, 0.3333, 0.1089], ["Ga", 0.3333, 0.6667, 0.1089], ["Ga", 0.3333, 0.1667, 0.1089], ["Ga", 0.5, 0.5, 0.1089], ["Ga", 0.6667, 0.8333, 0.1089], ["Ga", 0.5, 0.0, 0.1089], ["Ga", 0.6667, 0.3333, 0.1089], ["Ga", 0.8333, 0.6667, 0.1089], ["Ga", 0.8333, 0.1667, 0.1089], ["N", 0.1667, 0.6667, 0.1223], ["N", 0.3333, 1.0, 0.1223], ["N", 0.1667, 0.1667, 0.1223], ["N", 0.3333, 0.5, 0.1223], ["N", 0.5, 0.8333, 0.1223], ["N", 0.5, 0.3333, 0.1223], ["N", 0.6667, 0.6667, 0.1223], ["N", 0.8333, 1.0, 0.1223], ["N", 0.6667, 0.1667, 0.1223], ["N", 0.8333, 0.5, 0.1223], ["N", 0.0, 0.8333, 0.1223], ["N", 1.0, 0.3333, 0.1223], ["Ga", 0.1667, 0.6667, 0.1634], ["Ga", 0.3333, 1.0, 0.1634], ["Ga", 0.1667, 0.1667, 0.1634], ["Ga", 0.3333, 0.5, 0.1634], ["Ga", 0.5, 0.8333, 0.1634], ["Ga", 0.5, 0.3333, 0.1634], ["Ga", 0.6667, 0.6667, 0.1634], ["Ga", 0.8333, 1.0, 0.1634], ["Ga", 0.6667, 0.1667, 0.1634], ["Ga", 0.8333, 0.5, 0.1634], ["Ga", 0.0, 0.8333, 0.1634], ["Ga", 1.0, 0.3333, 0.1634], ["N", 0.0, 0.5, 0.1768], ["N", 0.1667, 0.8333, 0.1768], ["N", 0.0, 0.0, 0.1768], ["N", 0.1667, 0.3333, 0.1768], ["N", 0.3333, 0.6667, 0.1768], ["N", 0.3333, 0.1667, 0.1768], ["N", 0.5, 0.5, 0.1768], ["N", 0.6667, 0.8333, 0.1768], ["N", 0.5, 0.0, 0.1768], ["N", 0.6667, 0.3333, 0.1768], ["N", 0.8333, 0.6667, 0.1768], ["N", 0.8333, 0.1667, 0.1768], ["Ga", 0.0, 0.5, 0.2178], ["Ga", 0.1667, 0.8333, 0.2178], ["Ga", 0.0, 0.0, 0.2178], ["Ga", 0.1667, 0.3333, 0.2178], ["Ga", 0.3333, 0.6667, 0.2178], ["Ga", 0.3333, 0.1667, 0.2178], ["Ga", 0.5, 0.5, 0.2178], ["Ga", 0.6667, 0.8333, 0.2178], ["Ga", 0.5, 0.0, 0.2178], ["Ga", 0.6667, 0.3333, 0.2178], ["Ga", 0.8333, 0.6667, 0.2178], ["Ga", 0.8333, 0.1667, 0.2178], ["N", 0.1667, 0.6667, 0.2312], ["N", 0.3333, 1.0, 0.2312], ["N", 0.1667, 0.1667, 0.2312], ["N", 0.3333, 0.5, 0.2312], ["N", 0.5, 0.8333, 0.2312], ["N", 0.5, 0.3333, 0.2312], ["N", 0.6667, 0.6667, 0.2312], ["N", 0.8333, 1.0, 0.2312], ["N", 0.6667, 0.1667, 0.2312], ["N", 0.8333, 0.5, 0.2312], ["N", 0.0, 0.8333, 0.2312], ["N", 1.0, 0.3333, 0.2312], ["H", 0.3333, 1.0, 0.2526], ["H", 0.1667, 0.1667, 0.2526], ["H", 0.3333, 0.5, 0.2526], ["H", 0.5, 0.8333, 0.2526], ["H", 0.6667, 0.6667, 0.2526], ["H", 0.6667, 0.1667, 0.2526], ["H", 0.8333, 0.5, 0.2526], ["H", 0.0, 0.8333, 0.2526], ["H", 1.0, 0.3333, 0.2526], ["O", 0.3065, 0.9288, 0.753], ["O", 0.8258, 0.6347, 0.6268], ["O", 0.7378, 0.6013, 0.854], ["O", 0.8561, 0.508, 0.6674], ["P", 0.675, 0.6239, 0.7183], ["O", 0.5611, 0.9862, 0.7957], ["O", 0.6785, 0.4099, 0.8185], ["O", 0.9525, 0.9575, 0.6897], ["P", 0.8871, 0.1966, 0.8432], ["O", 0.7855, 0.2985, 0.769], ["O", 0.1446, 0.2585, 0.8772], ["O", 0.9874, 0.618, 0.7125], ["O", 0.9758, 0.9998, 0.9625], ["O", 0.5185, 0.2157, 0.6806], ["P", 0.3338, 0.0261, 0.7768], ["Sc", 0.6572, 0.237, 0.7997], ["Sc", 0.8428, 0.8099, 0.6581], ["Sc", 0.3529, 0.3083, 0.6975], ["P", 0.3085, 0.8773, 0.9427], ["P", 0.5974, 0.88, 0.7766], ["Sc", 0.8631, 0.4795, 0.7427], ["O", 0.596, 0.5877, 0.8968], ["P", 0.6611, 0.9417, 0.642], ["O", 0.7599, 0.5904, 0.739], ["Sc", 0.3113, 0.7594, 0.6603], ["O", 0.9522, 0.0937, 0.8435], ["O", 0.5079, 0.8445, 0.751], ["O", 0.2698, 0.504, 0.8629], ["O", 0.4176, 0.8401, 0.8383], ["O", 0.5565, 0.676, 0.851], ["O", 0.0331, 0.1108, 0.7558], ["O", 0.2262, 0.5862, 0.8041], ["O", 0.8301, 0.1178, 0.9601], ["P", 0.8386, 0.5036, 0.6346], ["O", 0.023, 0.0049, 0.8852], ["Sc", 0.8605, 0.9391, 0.7279], ["O", 0.9944, 0.2555, 0.6794], ["O", 0.0361, 0.9071, 0.7385], ["O", 0.8401, 0.9771, 0.9188], ["P", 0.0005, 0.63, 0.6814], ["O", 0.8477, 0.4856, 0.9209], ["O", 0.758, 0.2273, 0.6854], ["P", 0.6236, 0.2175, 0.7018], ["O", 0.8158, 0.1831, 0.8161], ["O", 0.6004, 0.1993, 0.9213], ["P", 0.8903, 0.8868, 0.901], ["O", 0.9441, 0.3531, 0.7237], ["O", 0.3377, 0.6179, 0.6303], ["O", 0.4411, 0.1856, 0.9632], ["O", 0.2587, 0.5785, 0.753], ["O", 0.9843, 0.9495, 0.6306], ["O", 0.7888, 0.9931, 0.6607], ["Sc", 0.0311, 0.1294, 0.6532], ["Sc", 0.4071, 0.4061, 0.8918], ["O", 0.5294, 0.107, 0.8344], ["P", 0.8524, 0.5025, 0.9524], ["O", 0.9167, 0.7895, 0.916], ["O", 0.7082, 0.3696, 0.6262], ["O", 0.2478, 0.1268, 0.728], ["P", 0.8907, 0.2387, 0.7012], ["P", 0.6584, 0.6666, 0.8701], ["O", 0.7769, 0.824, 0.8766], ["O", 0.5173, 0.5087, 0.719], ["O", 0.4677, 0.163, 0.7785], ["O", 0.037, 0.4071, 0.8935], ["P", 0.0847, 0.1131, 0.8604], ["O", 0.9839, 0.5019, 0.9636], ["O", 0.3765, 0.4841, 0.6707], ["O", 0.2386, 0.358, 0.7157], ["P", 0.1228, 0.3961, 0.871], ["O", 0.4401, 0.9231, 0.962], ["Sc", 0.4038, 0.887, 0.7203], ["O", 0.0097, 0.7677, 0.6716], ["P", 0.3294, 0.4832, 0.952], ["P", 0.1321, 0.0569, 0.7498], ["O", 0.973, 0.5163, 0.6231], ["P", 0.4565, 0.9668, 0.821], ["Sc", 0.1323, 0.9505, 0.6964], ["O", 0.5264, 0.902, 0.6573], ["O", 0.728, 0.6558, 0.6879], ["O", 0.272, 0.761, 0.9238], ["O", 0.0761, 0.3638, 0.7787], ["O", 0.2721, 0.8702, 0.6284], ["O", 0.326, 0.4747, 0.9204], ["O", 0.1157, 0.61, 0.67], ["O", 0.3474, 0.016, 0.9239], ["O", 0.4102, 0.1801, 0.6217], ["O", 0.1933, 0.3551, 0.9632], ["P", 0.36, 0.4905, 0.6393], ["O", 0.7099, 0.8537, 0.9625], ["O", 0.4918, 0.5091, 0.6247], ["Sc", 0.786, 0.3105, 0.8996], ["O", 0.3696, 0.7212, 0.6985], ["O", 0.3176, 0.9425, 0.8053], ["O", 0.341, 0.6194, 0.9631], ["O", 0.7213, 0.3722, 0.9643], ["O", 0.8112, 0.1756, 0.8703], ["O", 0.2929, 0.9136, 0.6872], ["Sc", 0.3519, 0.5577, 0.7192], ["Sc", 0.9036, 0.2136, 0.7622], ["O", 0.4125, 0.2621, 0.9148], ["O", 0.7237, 0.3765, 0.8681], ["O", 0.8384, 0.1075, 0.7203], ["O", 0.6607, 0.8133, 0.627], ["O", 0.9817, 0.1794, 0.6165], ["O", 0.5639, 0.0809, 0.7177], ["O", 0.4578, 0.4745, 0.9632], ["O", 0.1892, 0.1014, 0.8443], ["O", 0.0299, 0.344, 0.843], ["O", 0.8509, 0.6339, 0.9629], ["P", 0.8386, 0.9871, 0.9524], ["O", 0.6721, 0.0466, 0.6188], ["Sc", 0.3623, 0.0666, 0.653], ["Sc", 0.3958, 0.6565, 0.8266], ["P", 0.4573, 0.1719, 0.9311], ["O", 0.5031, 0.3828, 0.8563], ["O", 0.5523, 0.7574, 0.7964], ["O", 0.2281, 0.3541, 0.6297], ["O", 0.6805, 0.3443, 0.7201], ["P", 0.1468, 0.5247, 0.7759], ["O", 0.1897, 0.8671, 0.9623], ["P", 0.6537, 0.4315, 0.8487], ["O", 0.684, 0.7611, 0.7293], ["O", 0.2044, 0.0529, 0.7785], ["O", 0.0356, 0.5653, 0.7702], ["O", 0.2249, 0.126, 0.6712], ["O", 0.7535, 0.9742, 0.7707]]}, "structure_after_r2scan": {"lattice_angstrom": [[9.567, 5.524, 0.0], [-9.567, 5.524, 0.0], [0.0, 0.0, 47.697]], "sites_fractional": [["Ga", 0.9954, 0.5008, 0.5854], ["Ga", 0.1806, 0.841, 0.5926], ["Ga", 0.9898, 0.9959, 0.5926], ["Ga", 0.1472, 0.318, 0.5909], ["Ga", 0.3279, 0.6567, 0.5884], ["Ga", 0.333, 0.1679, 0.587], ["Ga", 0.4937, 0.4962, 0.5865], ["Ga", 0.661, 0.8267, 0.5868], ["Ga", 0.511, 0.0037, 0.5869], ["Ga", 0.6646, 0.3342, 0.5859], ["Ga", 0.8345, 0.6681, 0.5861], ["Ga", 0.8358, 0.1622, 0.5896], ["N", 0.1675, 0.6693, 0.5765], ["N", 0.3413, 0.0019, 0.575], ["N", 0.1586, 0.1591, 0.5761], ["N", 0.3244, 0.492, 0.5743], ["N", 0.4933, 0.8266, 0.5752], ["N", 0.5002, 0.3351, 0.5736], ["N", 0.6649, 0.6635, 0.5746], ["N", 0.8265, 0.9913, 0.5745], ["N", 0.6735, 0.1729, 0.5741], ["N", 0.83, 0.5018, 0.5726], ["N", 0.007, 0.835, 0.5774], ["N", 0.9975, 0.3372, 0.5739], ["Ga", 0.1675, 0.6683, 0.5346], ["Ga", 0.334, 0.9998, 0.5342], ["Ga", 0.1645, 0.1658, 0.535], ["Ga", 0.331, 0.4984, 0.534], ["Ga", 0.4987, 0.8321, 0.5338], ["Ga", 0.4999, 0.3336, 0.5332], ["Ga", 0.6665, 0.6663, 0.5335], ["Ga", 0.8337, 0.9994, 0.5342], ["Ga", 0.6686, 0.1679, 0.5335], ["Ga", 0.8328, 0.5002, 0.5326], ["Ga", 0.0027, 0.8354, 0.5353], ["Ga", 0.0004, 0.3336, 0.5338], ["N", 0.0, 0.5, 0.5204], ["N", 0.1667, 0.8333, 0.5204], ["N", 0.0, 0.0, 0.5204], ["N", 0.1667, 0.3333, 0.5204], ["N", 0.3333, 0.6667, 0.5204], ["N", 0.3333, 0.1667, 0.5204], ["N", 0.5, 0.5, 0.5204], ["N", 0.6667, 0.8333, 0.5204], ["N", 0.5, 0.0, 0.5204], ["N", 0.6667, 0.3333, 0.5204], ["N", 0.8333, 0.6667, 0.5204], ["N", 0.8333, 0.1667, 0.5204], ["Ga", 0.0, 0.5, 0.4793], ["Ga", 0.1667, 0.8333, 0.4793], ["Ga", 0.0, 0.0, 0.4793], ["Ga", 0.1667, 0.3333, 0.4793], ["Ga", 0.3333, 0.6667, 0.4793], ["Ga", 0.3333, 0.1667, 0.4793], ["Ga", 0.5, 0.5, 0.4793], ["Ga", 0.6667, 0.8333, 0.4793], ["Ga", 0.5, 0.0, 0.4793], ["Ga", 0.6667, 0.3333, 0.4793], ["Ga", 0.8333, 0.6667, 0.4793], ["Ga", 0.8333, 0.1667, 0.4793], ["N", 0.1667, 0.6667, 0.4659], ["N", 0.3333, 1.0, 0.4659], ["N", 0.1667, 0.1667, 0.4659], ["N", 0.3333, 0.5, 0.4659], ["N", 0.5, 0.8333, 0.4659], ["N", 0.5, 0.3333, 0.4659], ["N", 0.6667, 0.6667, 0.4659], ["N", 0.8333, 1.0, 0.4659], ["N", 0.6667, 0.1667, 0.4659], ["N", 0.8333, 0.5, 0.4659], ["N", 0.0, 0.8333, 0.4659], ["N", 1.0, 0.3333, 0.4659], ["Ga", 0.1667, 0.6667, 0.4249], ["Ga", 0.3333, 1.0, 0.4249], ["Ga", 0.1667, 0.1667, 0.4249], ["Ga", 0.3333, 0.5, 0.4249], ["Ga", 0.5, 0.8333, 0.4249], ["Ga", 0.5, 0.3333, 0.4249], ["Ga", 0.6667, 0.6667, 0.4249], ["Ga", 0.8333, 1.0, 0.4249], ["Ga", 0.6667, 0.1667, 0.4249], ["Ga", 0.8333, 0.5, 0.4249], ["Ga", 0.0, 0.8333, 0.4249], ["Ga", 1.0, 0.3333, 0.4249], ["N", 0.0, 0.5, 0.4115], ["N", 0.1667, 0.8333, 0.4115], ["N", 0.0, 0.0, 0.4115], ["N", 0.1667, 0.3333, 0.4115], ["N", 0.3333, 0.6667, 0.4115], ["N", 0.3333, 0.1667, 0.4115], ["N", 0.5, 0.5, 0.4115], ["N", 0.6667, 0.8333, 0.4115], ["N", 0.5, 0.0, 0.4115], ["N", 0.6667, 0.3333, 0.4115], ["N", 0.8333, 0.6667, 0.4115], ["N", 0.8333, 0.1667, 0.4115], ["Ga", 0.0, 0.5, 0.3704], ["Ga", 0.1667, 0.8333, 0.3704], ["Ga", 0.0, 0.0, 0.3704], ["Ga", 0.1667, 0.3333, 0.3704], ["Ga", 0.3333, 0.6667, 0.3704], ["Ga", 0.3333, 0.1667, 0.3704], ["Ga", 0.5, 0.5, 0.3704], ["Ga", 0.6667, 0.8333, 0.3704], ["Ga", 0.5, 0.0, 0.3704], ["Ga", 0.6667, 0.3333, 0.3704], ["Ga", 0.8333, 0.6667, 0.3704], ["Ga", 0.8333, 0.1667, 0.3704], ["N", 0.1667, 0.6667, 0.357], ["N", 0.3333, 1.0, 0.357], ["N", 0.1667, 0.1667, 0.357], ["N", 0.3333, 0.5, 0.357], ["N", 0.5, 0.8333, 0.357], ["N", 0.5, 0.3333, 0.357], ["N", 0.6667, 0.6667, 0.357], ["N", 0.8333, 1.0, 0.357], ["N", 0.6667, 0.1667, 0.357], ["N", 0.8333, 0.5, 0.357], ["N", 0.0, 0.8333, 0.357], ["N", 1.0, 0.3333, 0.357], ["H", 0.3333, 1.0, 0.3356], ["H", 0.1667, 0.1667, 0.3356], ["H", 0.3333, 0.5, 0.3356], ["H", 0.5, 0.8333, 0.3356], ["H", 0.6667, 0.6667, 0.3356], ["H", 0.6667, 0.1667, 0.3356], ["H", 0.8333, 0.5, 0.3356], ["H", 0.0, 0.8333, 0.3356], ["H", 1.0, 0.3333, 0.3356], ["Ga", 0.0013, 0.5033, 0.0009], ["Ga", 0.171, 0.8352, 0.9992], ["Ga", 0.0018, 0.0005, 0.001], ["Ga", 0.169, 0.3349, 0.0012], ["Ga", 0.3326, 0.6633, 0.0015], ["Ga", 0.3431, 0.1719, 0.9982], ["Ga", 0.4977, 0.5012, 0.9999], ["Ga", 0.6689, 0.8346, 0.0008], ["Ga", 0.4951, 0.9968, 0.9982], ["Ga", 0.6712, 0.3372, 0.0013], ["Ga", 0.8341, 0.6644, 0.0012], ["Ga", 0.8332, 0.1654, 0.9999], ["N", 0.1687, 0.6689, 0.0137], ["N", 0.3351, 0.004, 0.0132], ["N", 0.172, 0.1669, 0.0121], ["N", 0.3338, 0.4991, 0.0157], ["N", 0.5011, 0.8335, 0.0126], ["N", 0.5039, 0.338, 0.0132], ["N", 0.667, 0.6671, 0.0129], ["N", 0.8355, 0.0014, 0.0146], ["N", 0.6646, 0.1634, 0.0119], ["N", 0.8361, 0.5013, 0.0159], ["N", 0.0027, 0.8338, 0.0126], ["N", 0.9992, 0.3328, 0.0127], ["Ga", 0.1668, 0.6671, 0.0545], ["Ga", 0.3337, 0.0009, 0.054], ["Ga", 0.1683, 0.1668, 0.0539], ["Ga", 0.3338, 0.5001, 0.0554], ["Ga", 0.5002, 0.8338, 0.0541], ["Ga", 0.5003, 0.3341, 0.0542], ["Ga", 0.6663, 0.6663, 0.0542], ["Ga", 0.8336, 0.0003, 0.0549], ["Ga", 0.666, 0.1656, 0.0538], ["Ga", 0.8337, 0.5002, 0.0555], ["Ga", 0.0008, 0.8332, 0.0541], ["Ga", 0.9997, 0.3334, 0.0542], ["N", 0.0, 0.5, 0.0679], ["N", 0.1667, 0.8333, 0.0679], ["N", 0.0, 0.0, 0.0679], ["N", 0.1667, 0.3333, 0.0679], ["N", 0.3333, 0.6667, 0.0679], ["N", 0.3333, 0.1667, 0.0679], ["N", 0.5, 0.5, 0.0679], ["N", 0.6667, 0.8333, 0.0679], ["N", 0.5, 0.0, 0.0679], ["N", 0.6667, 0.3333, 0.0679], ["N", 0.8333, 0.6667, 0.0679], ["N", 0.8333, 0.1667, 0.0679], ["Ga", 0.0, 0.5, 0.1089], ["Ga", 0.1667, 0.8333, 0.1089], ["Ga", 0.0, 0.0, 0.1089], ["Ga", 0.1667, 0.3333, 0.1089], ["Ga", 0.3333, 0.6667, 0.1089], ["Ga", 0.3333, 0.1667, 0.1089], ["Ga", 0.5, 0.5, 0.1089], ["Ga", 0.6667, 0.8333, 0.1089], ["Ga", 0.5, 0.0, 0.1089], ["Ga", 0.6667, 0.3333, 0.1089], ["Ga", 0.8333, 0.6667, 0.1089], ["Ga", 0.8333, 0.1667, 0.1089], ["N", 0.1667, 0.6667, 0.1223], ["N", 0.3333, 1.0, 0.1223], ["N", 0.1667, 0.1667, 0.1223], ["N", 0.3333, 0.5, 0.1223], ["N", 0.5, 0.8333, 0.1223], ["N", 0.5, 0.3333, 0.1223], ["N", 0.6667, 0.6667, 0.1223], ["N", 0.8333, 1.0, 0.1223], ["N", 0.6667, 0.1667, 0.1223], ["N", 0.8333, 0.5, 0.1223], ["N", 0.0, 0.8333, 0.1223], ["N", 1.0, 0.3333, 0.1223], ["Ga", 0.1667, 0.6667, 0.1634], ["Ga", 0.3333, 1.0, 0.1634], ["Ga", 0.1667, 0.1667, 0.1634], ["Ga", 0.3333, 0.5, 0.1634], ["Ga", 0.5, 0.8333, 0.1634], ["Ga", 0.5, 0.3333, 0.1634], ["Ga", 0.6667, 0.6667, 0.1634], ["Ga", 0.8333, 1.0, 0.1634], ["Ga", 0.6667, 0.1667, 0.1634], ["Ga", 0.8333, 0.5, 0.1634], ["Ga", 0.0, 0.8333, 0.1634], ["Ga", 1.0, 0.3333, 0.1634], ["N", 0.0, 0.5, 0.1768], ["N", 0.1667, 0.8333, 0.1768], ["N", 0.0, 0.0, 0.1768], ["N", 0.1667, 0.3333, 0.1768], ["N", 0.3333, 0.6667, 0.1768], ["N", 0.3333, 0.1667, 0.1768], ["N", 0.5, 0.5, 0.1768], ["N", 0.6667, 0.8333, 0.1768], ["N", 0.5, 0.0, 0.1768], ["N", 0.6667, 0.3333, 0.1768], ["N", 0.8333, 0.6667, 0.1768], ["N", 0.8333, 0.1667, 0.1768], ["Ga", 0.0, 0.5, 0.2178], ["Ga", 0.1667, 0.8333, 0.2178], ["Ga", 0.0, 0.0, 0.2178], ["Ga", 0.1667, 0.3333, 0.2178], ["Ga", 0.3333, 0.6667, 0.2178], ["Ga", 0.3333, 0.1667, 0.2178], ["Ga", 0.5, 0.5, 0.2178], ["Ga", 0.6667, 0.8333, 0.2178], ["Ga", 0.5, 0.0, 0.2178], ["Ga", 0.6667, 0.3333, 0.2178], ["Ga", 0.8333, 0.6667, 0.2178], ["Ga", 0.8333, 0.1667, 0.2178], ["N", 0.1667, 0.6667, 0.2312], ["N", 0.3333, 1.0, 0.2312], ["N", 0.1667, 0.1667, 0.2312], ["N", 0.3333, 0.5, 0.2312], ["N", 0.5, 0.8333, 0.2312], ["N", 0.5, 0.3333, 0.2312], ["N", 0.6667, 0.6667, 0.2312], ["N", 0.8333, 1.0, 0.2312], ["N", 0.6667, 0.1667, 0.2312], ["N", 0.8333, 0.5, 0.2312], ["N", 0.0, 0.8333, 0.2312], ["N", 1.0, 0.3333, 0.2312], ["H", 0.3333, 1.0, 0.2526], ["H", 0.1667, 0.1667, 0.2526], ["H", 0.3333, 0.5, 0.2526], ["H", 0.5, 0.8333, 0.2526], ["H", 0.6667, 0.6667, 0.2526], ["H", 0.6667, 0.1667, 0.2526], ["H", 0.8333, 0.5, 0.2526], ["H", 0.0, 0.8333, 0.2526], ["H", 1.0, 0.3333, 0.2526], ["O", 0.2616, 0.937, 0.7539], ["O", 0.8106, 0.6288, 0.6262], ["O", 0.6926, 0.623, 0.8501], ["O", 0.8309, 0.5017, 0.6674], ["P", 0.633, 0.6155, 0.7173], ["O", 0.5068, 0.9851, 0.7964], ["O", 0.6407, 0.4254, 0.8165], ["O", 0.9064, 0.9403, 0.6907], ["P", 0.8379, 0.2005, 0.8432], ["O", 0.733, 0.2945, 0.769], ["O", 0.0756, 0.2486, 0.8797], ["O", 0.9541, 0.6087, 0.7132], ["O", 0.9731, 0.0037, 0.9622], ["O", 0.4808, 0.2084, 0.6798], ["P", 0.2861, 0.0332, 0.7779], ["Sc", 0.6092, 0.2429, 0.8], ["Sc", 0.8108, 0.7967, 0.6577], ["Sc", 0.3061, 0.3163, 0.6983], ["P", 0.3249, 0.8966, 0.9414], ["P", 0.5443, 0.8766, 0.779], ["Sc", 0.8199, 0.4765, 0.7431], ["O", 0.5688, 0.5866, 0.8965], ["P", 0.6314, 0.9312, 0.6419], ["O", 0.7252, 0.5962, 0.7386], ["Sc", 0.2847, 0.7577, 0.6616], ["O", 0.8957, 0.0918, 0.844], ["O", 0.4557, 0.8334, 0.7531], ["O", 0.2247, 0.4908, 0.8637], ["O", 0.363, 0.8445, 0.8395], ["O", 0.5061, 0.6891, 0.8559], ["O", 0.9803, 0.1086, 0.7567], ["O", 0.1742, 0.58, 0.807], ["O", 0.8329, 0.1282, 0.9605], ["P", 0.8204, 0.4964, 0.6345], ["O", 0.9902, 0.9954, 0.8798], ["Sc", 0.8107, 0.9267, 0.7278], ["O", 0.9531, 0.2447, 0.6813], ["O", 0.9911, 0.9078, 0.7402], ["O", 0.8398, 0.9937, 0.9188], ["P", 0.9712, 0.6254, 0.6823], ["O", 0.8327, 0.4985, 0.921], ["O", 0.716, 0.2182, 0.6858], ["P", 0.5839, 0.2161, 0.7018], ["O", 0.7671, 0.1875, 0.816], ["O", 0.5649, 0.2297, 0.9186], ["P", 0.8659, 0.8903, 0.8995], ["O", 0.8952, 0.3396, 0.7253], ["O", 0.3215, 0.6213, 0.6295], ["O", 0.4096, 0.2101, 0.961], ["O", 0.212, 0.5745, 0.7565], ["O", 0.9539, 0.9398, 0.6307], ["O", 0.7609, 0.9919, 0.6601], ["Sc", 0.988, 0.1172, 0.6543], ["Sc", 0.371, 0.4167, 0.8899], ["O", 0.4833, 0.1135, 0.835], ["P", 0.8413, 0.507, 0.9525], ["O", 0.8928, 0.7902, 0.9132], ["O", 0.6903, 0.3634, 0.6255], ["O", 0.1952, 0.132, 0.7288], ["P", 0.8458, 0.2274, 0.7024], ["P", 0.618, 0.6778, 0.8709], ["O", 0.737, 0.8326, 0.8785], ["O", 0.4781, 0.4967, 0.7194], ["O", 0.4197, 0.1704, 0.7792], ["O", 0.9939, 0.4193, 0.8929], ["P", 0.0373, 0.1204, 0.8587], ["O", 0.9792, 0.5176, 0.963], ["O", 0.3521, 0.4845, 0.6698], ["O", 0.2063, 0.3821, 0.7167], ["P", 0.0736, 0.3927, 0.8715], ["O", 0.4599, 0.969, 0.9602], ["Sc", 0.3613, 0.8906, 0.722], ["O", 0.9762, 0.7619, 0.6731], ["P", 0.3205, 0.497, 0.952], ["P", 0.0824, 0.0593, 0.751], ["O", 0.9543, 0.5064, 0.6234], ["P", 0.4061, 0.9719, 0.8222], ["Sc", 0.092, 0.948, 0.6985], ["O", 0.4987, 0.8825, 0.6582], ["O", 0.6863, 0.6425, 0.687], ["O", 0.3205, 0.7993, 0.9204], ["O", 0.023, 0.3578, 0.7808], ["O", 0.2482, 0.8712, 0.6298], ["O", 0.3092, 0.4928, 0.9205], ["O", 0.0885, 0.6104, 0.6705], ["O", 0.3235, 0.0257, 0.9245], ["O", 0.3607, 0.1824, 0.6237], ["O", 0.1947, 0.359, 0.9632], ["P", 0.3433, 0.4935, 0.6385], ["O", 0.707, 0.8637, 0.962], ["O", 0.4781, 0.5137, 0.6248], ["Sc", 0.7478, 0.3303, 0.8975], ["O", 0.3335, 0.7241, 0.7012], ["O", 0.2686, 0.9499, 0.8064], ["O", 0.3148, 0.6237, 0.9639], ["O", 0.7182, 0.368, 0.9641], ["O", 0.7612, 0.1857, 0.8698], ["O", 0.2548, 0.913, 0.6885], ["Sc", 0.3303, 0.5758, 0.725], ["Sc", 0.8511, 0.207, 0.7636], ["O", 0.3569, 0.2589, 0.912], ["O", 0.6927, 0.4075, 0.8665], ["O", 0.7877, 0.0934, 0.7207], ["O", 0.641, 0.8086, 0.6267], ["O", 0.9607, 0.178, 0.6174], ["O", 0.5223, 0.0847, 0.7197], ["O", 0.4595, 0.5061, 0.962], ["O", 0.1503, 0.1411, 0.8405], ["O", 0.984, 0.3447, 0.843], ["O", 0.8283, 0.6316, 0.9634], ["P", 0.8379, 0.9966, 0.9524], ["O", 0.637, 0.0338, 0.619], ["Sc", 0.3167, 0.0643, 0.6539], ["Sc", 0.3434, 0.6593, 0.8297], ["P", 0.4188, 0.1866, 0.9293], ["O", 0.4646, 0.3985, 0.8537], ["O", 0.4983, 0.7563, 0.7996], ["O", 0.2133, 0.3593, 0.6281], ["O", 0.6444, 0.3489, 0.7183], ["P", 0.0966, 0.5189, 0.7785], ["O", 0.1964, 0.8482, 0.9612], ["P", 0.6169, 0.453, 0.8464], ["O", 0.6292, 0.7497, 0.7268], ["O", 0.1568, 0.0591, 0.7796], ["O", 0.9868, 0.5603, 0.7719], ["O", 0.1776, 0.1207, 0.6729], ["O", 0.6995, 0.9682, 0.7727]]}, "definitions": "The barrier for holes is the channel's valence edge less the insulator's, and that for electrons is the insulator's conduction edge less the channel's. By our own rule, the glass's valence edge passes over one filled level for every 20 anions, which in oxides usually puts it 0.2 to 0.7 eV under the highest, and with nitrogen can put it further. Its conduction edge passes over up to as many empty levels that are spread over fewer than ten atoms.", "run_times": ["r²SCAN and HSE06 on the channel's crystal (4 atoms): 11 s on 16 vCPUs (Intel Xeon).", "melt, quench and vibrations of the glass with PET-MAD, 6 runs (112 atoms): 1,567 to 2,233 s each on 4 vCPUs (AMD EPYC, Intel Xeon).", "r²SCAN relaxation of the glass in the DFT code, 6 runs (112 atoms): 344 to 1,344 s each on 16 vCPUs (Intel Xeon).", "levels of the glass in the DFT code, once with HSE06 and twice with dielectric-dependent PBE0, 6 runs (112 atoms): 433 to 582 s each on 16 vCPUs (Intel Xeon).", "melt and quench of the insulator on the channel with PET-MAD, 10 runs (295 atoms): 1,444 to 1,833 s each on 16 vCPUs (AMD EPYC).", "r²SCAN relaxation of the stack in the DFT code, 10 runs (385 atoms): 438 to 1,100 s each on 16 vCPUs (Intel Xeon)."]}